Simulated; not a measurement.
{"step": "CNH* → CN* + H*", "face": "C49-TiSi₂(021)", "about": "Part of a network of reactions for the thermal atomic layer deposition of TiSi2 on itself. The slab was cut from the crystal at rev-vdW-DF2's lattice (a = 3.537, b = 13.585, c = 3.572 Å), and is 8.6 Å thick, with its lowest 56% of atoms held and Si outermost. In rev-vdW-DF2 it had the lowest surface energy, by only 0.1%, of 34 endings of 9 low-index faces that aren't polar, each in its smallest cell, at chemical potentials midway between those of the film's equilibria with its two neighbouring solids. In rev-vdW-DF2's tests of this slab with Cl, CO and an adatom, a finer k-mesh than the energies' moved an energy of adsorption by up to 0.010 eV (0.7%), a wider cell (where the site was the same) by 0.01 eV (0.8%), and more held layers by 0.04 eV (3.3%), where the percentages are of those energies' mean size. By rev-vdW-DF2's static energies this ending would take up more Si even at the film's Si-poor limit, so a lone fragment here binds to a face that would probably be partly covered. The solid TiSi2 of a cycle's reactions is the usual form, against which this one's static energy is -0.015 eV an atom in rev-vdW-DF2. The film is taken to be this form of the crystal, though it may grow in another, or be amorphous.", "method": "Plane-wave PAW DFT in our DFT code. rev-vdW-DF2 made the structures and vibrations, from starts that learned potentials proposed, and r²SCAN+rVV10, optB88-vdW and RPBE are single points on those structures. optB88-vdW is close kin to rev-vdW-DF2, so their agreement shows little, and RPBE has no dispersion, so it binds large fragments too weakly. A star marks what is adsorbed. Each fragment is alone in its cell on a clean face, where a film that grows is crowded and rough. Energies are electronic, with no zero-point energy unless they say so. The slab is Ti30Si60, with its lowest 50 atoms held, in a cell of 1.36 nm² by 22.5 Å, with a dipole correction. Its k-mesh is 2×2 shifted for structures and 3×3 for energies, which are extrapolated from a Gaussian smearing of 0.2 eV. Each energy had a search for lower electronic states. rev-vdW-DF2's also tested for a magnet, and the other methods have spin only where it found one. Wavenumbers are with the slab held still, so by the reduced mass the stretch of a bond to one of its atoms is too low, by up to about half where that atom is much the lighter. Reactants and products are each at their lowest found, and apart, from runs that aren't among those timed here. Atoms count as bonded within 1.22 times the sum of their covalent radii plus 0.1 Å, and hollows of different stacking aren't told apart.", "search": "The learned potential PET-MAD began 18 scans and 40 guesses with the bonds half made, and refined the lowest, which it also tried at 24 other places. Another learned potential climbed from 32 copies of the lowest tops. DFT tried 4 of the lowest paths, and a lower one may exist. Moves between sites and conformers are taken to be faster than the step. One calculator jumped between all these structures, which is the likely cause of any warning on its trajectory's energy.", "known_errors": ["Against 15 barriers of small molecules on Ru, Rh, Ir and NiAl, derived from measurements (three are those of functionals that match molecular beams, one of them RPBE), the mean absolute error was 0.41 eV (46% of the mean size) in rev-vdW-DF2, 0.50 (55%) in r²SCAN+rVV10, 0.35 (39%) in optB88-vdW and 0.16 (18%) in RPBE. On average rev-vdW-DF2 put the 7 from the gas 0.56 eV (77%) too low, the 5 splittings on the surface 0.29 eV (31%) too low and the 3 recombinations 0.28 eV (22%) too high. In rev-vdW-DF2, 29 differences between them of over 0.2 eV (0.87 on average) were 58% off, and 86% had the right sign. So rev-vdW-DF2 missed our pass mark (0.2 eV and 25%, with differences under 50% off and 85% right in sign). RPBE met it. Trends between faces are barely tested. No measured case had a halogen, a precursor or a large ligand, or was on Mo or a silicide.", "A random 162 steps were searched again on PET-MAD alone, about three times as hard and from another seed. In rev-vdW-DF2 its top was over 0.1 eV lower (about 14% of a typical barrier) in 24, and that much higher in 11. Only 10 of the lower ones were converged saddles that lead to the products, and those were at most 0.5 eV lower.", "As a test of the program alone, VASP made r²SCAN+rVV10 single points on the same structures for 1099 steps of smaller fragments without spin. Its barriers differed from our DFT code's by a mean 0.004 eV (0.6% of their mean size), and by at most 0.03."], "outcome": "The top is a saddle that was converged on DFT's forces, with a negative curvature along its mode. DFT relaxations from its two sides gave the structures before and after it. Those could stop at 0.05 eV/Å, so either may be a shelf and no true minimum.", "top_above_the_reactants_eV": {"rev-vdW-DF2": 1.03, "r²SCAN+rVV10": 0.99, "optB88-vdW": 1.01, "RPBE": 0.86, "range": "0.17 eV, 17% of their mean size (0.04 eV without RPBE)"}, "reaction_energy_eV": {"rev-vdW-DF2": -0.05, "r²SCAN+rVV10": -0.12, "optB88-vdW": -0.05, "RPBE": -0.06, "range": "0.07 eV, of values near zero (0.07 eV without RPBE)", "signs": "agree"}, "rates": {"about": "By transition-state theory, at kT/h over the highest in free energy of the top and the two sides, with no tunnelling, diffusion or count of equivalent paths. Where two fragments meet, a constant is per site, and is to be multiplied by both coverages. The adsorbate's atoms vibrate harmonically on a rigid slab, with imaginary modes and those under 50 cm⁻¹ raised to that, which understates the entropy of what is loosely bound.", "°C": [200, 300, 400], "forward": {"rev-vdW-DF2_zero_point_change_to_the_top_eV": -0.2, "rev-vdW-DF2_prefactor_over_the_top_at_300_°C_per_s": "3.4e+13", "log10_rate_constant_per_s": {"rev-vdW-DF2": [4.5, 6.2, 7.4], "r²SCAN+rVV10": [5.0, 6.6, 7.7], "optB88-vdW": [4.8, 6.4, 7.5], "RPBE": [6.4, 7.7, 8.7], "range": [1.9, 1.5, 1.3], "range_without_RPBE": [0.5, 0.4, 0.3]}}, "backward": {"rev-vdW-DF2_zero_point_change_to_the_top_eV": -0.08, "rev-vdW-DF2_prefactor_over_the_top_at_300_°C_per_s": "4.5e+13", "log10_rate_constant_per_s": {"rev-vdW-DF2": [2.8, 4.8, 6.2], "r²SCAN+rVV10": [2.6, 4.6, 6.0], "optB88-vdW": [3.1, 5.0, 6.4], "RPBE": [4.6, 6.3, 7.4], "range": [2.0, 1.7, 1.4], "range_without_RPBE": [0.5, 0.4, 0.4]}}}, "in_rev-vdW-DF2": {"apart": {"CNH*": "C to 1 Si and 2 Ti; N to 1 Si and 1 Ti", "CN*": "C to 2 Si and 1 Ti; N to 2 Si and 1 Ti", "H*": "H to 1 Si"}, "along_the_path": {"before": {"eV_against_the_top_on_the_structures_mesh": -0.12, "parting_N2–H3_Å": 1.06, "bonded": "C to 1 Si and 1 Ti; N to 1 Ti"}, "top": {"eV_against_the_top_on_the_structures_mesh": 0.0, "parting_N2–H3_Å": 1.29, "bonded": "C to 1 Si and 1 Ti; N to 1 Ti; H to 1 Si and 1 Ti"}, "after": {"eV_against_the_top_on_the_structures_mesh": -0.7, "parting_N2–H3_Å": 2.55, "bonded": "C to 1 Si and 1 Ti; N to 1 Ti; H to 1 Si and 1 Ti"}}, "at_the_top": {"bonds_to_the_slab_Å": {"C1–Si(s)": [1.81], "C1–Ti(s)": [2.33], "N2–Ti(s)": [2.44], "H3–Si(s)": [1.85], "H3–Ti(s)": [2.07]}, "own_bonds_Å": {"C1–N2": 1.21, "N2–H3": 1.29}, "bader_charge_e": -1.07, "bader_charges_e": {"C1": 0.01, "N2": -1.17, "H3": 0.09}, "work_function_eV": {"clean": 4.95, "with_it": 4.96}, "d_band_centre_of_the_bonded_atoms_when_clean_eV": 1.01, "largest_move_of_a_slab_atom_Å": 0.38, "wavenumbers_cm-1": "889i 132 272 318 418 456 605 1084 1839", "structure_Å": "C1 0.00 0.00 0.79; N2 0.81 0.64 1.41; H3 1.93 0.99 0.87; Ti(s) 0.97 1.22 -0.95; Si(s) -0.94 -0.95 -0.43; Si(s) 3.50 1.42 0.01"}}, "run_times": ["a search for a fragment's poses with the learned potential PET-MAD (93 atoms): 317 s on 16 vCPUs (Intel Xeon).", "a search for a step's saddles with the learned potential PET-MAD (93 atoms): 605 s on 16 vCPUs (Intel Xeon).", "rev-vdW-DF2 search for a saddle and its ends in our DFT code, with the learned potential PET-MAD choosing the steps, 2 runs (93 atoms): 316 to 690 s each on 16 vCPUs (AMD EPYC, Intel Xeon).", "rev-vdW-DF2 relaxation of a slab in our DFT code (90 atoms): 52 s on 16 vCPUs (Intel Xeon).", "rev-vdW-DF2 single point on a slab in our DFT code, with a search for lower electronic states, 3 runs (90 to 93 atoms): 19 to 338 s each on 16 vCPUs (AMD EPYC, Intel Xeon).", "r²SCAN+rVV10 single point on a slab in our DFT code, with a search for lower electronic states, 2 runs (90 to 93 atoms): 115 to 239 s each on 16 vCPUs (AMD EPYC, Intel Xeon).", "optB88-vdW single point on a slab in our DFT code, with a search for lower electronic states, 2 runs (90 to 93 atoms): 46 to 152 s each on 16 vCPUs (AMD EPYC, Intel Xeon).", "RPBE single point on a slab in our DFT code, with a search for lower electronic states, 2 runs (90 to 93 atoms): 31 to 59 s each on 16 vCPUs (AMD EPYC, Intel Xeon).", "searches for saddles and their ends with a learned potential, and not DFT (93 atoms): 21 s on one shared H100.", "rev-vdW-DF2 force constants of an adsorbate by finite differences in our DFT code (93 atoms): 276 s on 16 vCPUs (AMD EPYC)."]}